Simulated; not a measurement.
{"formula": "Ag2CuF4", "space_group": "Cmmm", "property": "magnetic ground state among collinear orders", "method": {"name": "r²SCAN+U (U = 3 eV on Cu)", "program": "dft", "known_error": "It can choose the wrong order, or give one to a crystal that really has none, and on three antiferromagnets of divalent Cu in our tests, r²SCAN with a U made the strongest coupling 1.3 to 1.9 times the measured one. Its competing phases and elements may have used any of our builds. Put on one zero, their energies agreed within 0.13 meV per atom in nine of ten, but about one magnetic run in fifty ended in another state."}, "notes": ["The moments are spins alone, and a site's is that within a sphere whose radius is about 0.4 of its atom's shortest bond.", "A label such as F2 counts that element's sites, in the structure's order.", "In our tests on five chlorides and bromides, the gap in r²SCAN with a U was up to 1.5 eV too narrow. We have tested no fluoride, whose gap may be several eV too narrow.", "Where Cu is beyond divalent, the gap and the moments can be false: r²SCAN with a U gave both to LaCuO₃, whose films are paramagnetic metals (Wang et al., arXiv:2504.07369, 2025)."], "caution": "Some of these results are doubtful; see the notes after them.", "values": {"magnetic_order": "ferromagnetic", "kind_of_order_is_decided_in_this_method": false, "net_moment_μB_per_formula_unit": 1.0, "magnetisation_T": 0.13, "site_moments_μB": {"Cu": 0.76, "F2": 0.1}, "list_of_orders": [{"order": "spins opposed in half of the Cu–Cu pairs at 3.01 Å and all at 5.75 Å", "energy_meV_per_magnetic_atom": -0.7}, {"order": "spins opposed in half of the Cu–Cu pairs at 3.01 Å and none at 5.75 Å", "energy_meV_per_magnetic_atom": -0.6}, {"order": "spins opposed in none of the Cu–Cu pairs at 3.01 Å and half at 5.75 Å", "energy_meV_per_magnetic_atom": -0.5}, {"order": "spins opposed in all of the Cu–Cu pairs at 3.01 Å and all at 5.75 Å", "energy_meV_per_magnetic_atom": -0.5}, {"order": "parallel spins", "energy_meV_per_magnetic_atom": 0}]}, "structure": {"cell": {"a": 6.473, "b": 9.504, "c": 3.007}, "sites": [["Ag", "4i", 0, 0.1578, 0], ["Cu", "2c", 0.5, 0, 0.5], ["F", "4f", 0.25, 0.25, 0.5], ["F", "4g", 0.313, 0, 0]], "relaxed_in": "r²SCAN+U (U = 3 eV on Cu)", "starting_structure": "a calculated one from the Alexandria database"}, "ground_state": {"method": "r²SCAN+U", "program": "dft", "energy_above_hull_meV_per_atom": 119}, "notes_on_the_results": {"notes": ["By their coarse meshes of k-points, the list's energies can be several meV off.", "The lowest orders that were compared lie within 1 meV per magnetic atom of each other, so in this method the crystal would order only below about 10 K, if at all, unless other pairs of spins couple more strongly.", "The crystal lies 119 meV per atom above another structure of this formula, one from our own calculations in space group P2_1/c.", "The magnetic order is undecided, since the lowest states are too close to rank with confidence. One of them has opposed spins and no net moment, and the values are for another.", "No state is clearly lower than this one, of those found from 18 collinear starts. The list's distances and energies, per Cu, are from rougher runs with fewer k-points, on the structure relaxed from parallel spins. With the two compared states relaxed and with the full k-points, the best other state (spins opposed in all of the pairs at 3.01 Å and none at 5.75 Å) lies 0.8 meV per Cu lower. That is so slight that parallel spins are shown by convention. The list leaves out further states, from −0.4 up.", "The electrons with a U may settle in several states, and this is the lowest that a search found in this cell."]}}